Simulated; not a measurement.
{"formula": "NaCa2SbO", "space_group": "P4/mmm", "property": "spin–orbit splittings at the band edges", "method": {"name": "r²SCAN with spin–orbit coupling", "program": "dft", "known_error": "In our tests on 11 semiconductors with no atom heavier than tellurium, r²SCAN's split-off energies were typically 5% under the measured ones (in Carrier and Wei, arXiv:cond-mat/0403409), while its gaps are usually too narrow, and its spin splittings have had only one test against measurement (Sakano et al., arXiv:1205.3005)."}, "notes": ["The bands, and so the gap, were made self-consistent with spin–orbit coupling, with no atom moved.", "The crystal has an inversion, which with time reversal keeps every level twofold, so no band's spins are split.", "The remaining notes are on the crystal's structure and ground state.", "With spin–orbit coupling a gap in r²SCAN is usually too narrow, so it needn't be nearer the real one than the gap without."], "caution": "The crystal's structure or ground state is in some doubt; see the notes after the results.", "values": {"r²SCAN_gap_without_the_coupling_eV": 1.04, "r²SCAN_gap_with_the_coupling_eV": 0.88, "valence_top_at": "Γ", "conduction_bottom_at": "Γ", "valence_split_off_energy_eV": 0.53, "valence_spin_splitting_meV": 0, "valence_spin_splitting_coefficient_α_eV_Å": 0, "conduction_spin_splitting_meV": 0, "conduction_spin_splitting_coefficient_α_eV_Å": 0}, "structure": {"cell": {"a": 4.77, "c": 4.652}, "sites": [["Na", "1a", 0, 0, 0], ["Ca", "2e", 0, 0.5, 0.5], ["Sb", "1c", 0.5, 0.5, 0], ["O", "1b", 0, 0, 0.5]], "relaxed_in": "r²SCAN", "starting_structure": "a calculated one from the Alexandria database"}, "ground_state": {"method": "r²SCAN", "program": "dft", "energy_above_hull_meV_per_atom": 36, "magnetic_order": "none"}, "notes_on_the_results": {"notes": ["Without the coupling, the valence edge at Γ has three levels within 52 meV. With it, the second pair of levels there lies 46 meV lower than the first, and the third 558 meV lower. That fits one threefold level which the crystal field has split, with a split-off energy of 534 meV, though the levels' orbitals weren't examined.", "Without the coupling, the conduction edge isn't a threefold level that lies clear of the other bands, so it gets no split-off energy.", "The remaining notes are on the crystal's structure and ground state.", "Without spin–orbit coupling, a narrow gap in r²SCAN of a compound of Sb, Te, Hg or Tl can be too wide as well as too narrow."]}, "run_times": {"this_property": ["r²SCAN+SOC single point with band energies (5 atoms, 5×5×5 k-mesh, with a search for the band edges over many further k-points): 6 s on 16 vCPUs (AMD EPYC)."]}}